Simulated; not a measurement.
{"formula": "C12H12N2O6", "space_group": "P-1", "property": "lattice thermal conductivity", "of": {"temperature_K": 600}, "method": {"name": "the phonons' Boltzmann equation with three-phonon, four-phonon and isotope scattering, and wave-like tunnelling between branches, on forces from r²SCAN+rVV10", "program": "The DFT code, phono3py 4.13 and FourPhonon 1.3, with our own scripts for the force constants", "known_error": "In our tests near 300 K, some in PBEsol, crystals that were too anharmonic for this method or had imaginary modes came out at 0.3 to 4 times the measured value."}, "notes": ["An element's sites are numbered in the order in which the structure lists them.", "Wavevectors q are in the reciprocal axes of the conventional cell.", "The remaining notes are on the crystal's structure and ground state.", "In a crystal of molecules, the gap in r²SCAN+rVV10 was typically 35 to 45% narrower than by G₀W₀ in our tests."], "caution": "Some of these results are doubtful; see the notes after them.", "values": {"conductivity_W_per_m_K": null}, "structure": {"cell": {"a": 3.586, "b": 9.036, "c": 9.81, "alpha": 109.11, "beta": 98.96, "gamma": 100.36}, "sites": [["C", "2i", 0.0176, 0.2161, 0.2135], ["C", "2i", 0.0303, 0.5106, 0.7101], ["C", "2i", 0.0879, 0.3687, 0.3259], ["C", "2i", 0.1637, 0.81, 0.9294], ["C", "2i", 0.2909, 0.6848, 0.9647], ["C", "2i", 0.4686, 0.071, 0.5633], ["H", "2i", 0.0104, 0.6113, 0.3674], ["H", "2i", 0.1088, 0.1197, 0.2421], ["H", "2i", 0.2335, 0.3896, 0.4378], ["H", "2i", 0.2199, 0.9258, 0.0185], ["H", "2i", 0.315, 0.4475, 0.8741], ["H", "2i", 0.4437, 0.8386, 0.2236], ["O", "2i", 0.3147, 0.1726, 0.5401], ["O", "2i", 0.4, 0.9339, 0.3066], ["O", "2i", 0.4726, 0.6986, 0.0922], ["N", "2i", 0.2133, 0.539, 0.8508]], "relaxed_in": "r²SCAN+rVV10", "starting_structure": "a measured one from the Crystallography Open Database"}, "ground_state": {"method": "r²SCAN+rVV10", "program": "dft", "energy_above_hull_meV_per_atom": 186, "magnetic_order": "none"}, "notes_on_the_results": {"notes": ["The conductivity isn't settled, since the calculation gives its phonons a mean width of 30.0% of their frequencies, counting none as over 100%, which is too wide for the method, whose limit is 8%. That width may be the method's error, since the crystal has stiff bonds, with phonons up to 3238 cm⁻¹, and where such bonds swing, as in a molecular ion, this method can overstate four-phonon scattering. Without four-phonon scattering, whose calculated rates are unsure once they are so high, the mean width would be 4.6%. The fitted force constants give no imaginary phonon.", "Much of the heat would pass by tunnelling between modes, which this method overestimates in a crystal of weakly bound layers, chains or molecules. The solution itself came to 2.42 W/(m K), as a mean over directions. That and the figures below may be far off, and count as no values. In our tests, crystals that were too anharmonic mostly came out at 0.4 to 0.9 times their measured conductivities, but CuI at 4 times. The force constants were fitted to the forces in 142 randomly displaced supercells, with Born charges found by perturbation theory with r²SCAN.", "By direction, the solution came to 0.85 W/(m K) along a, 3.17 along b and 2.79 along c, and its principal values are 0.22, 3.07 and 3.96. The lowest lies 27° from the normal to b and c. The lowest isn't settled, since much of it is tunnelling between modes, which this method overestimates across weakly bound layers or chains. The middle principal value, 3.07, may be too high, since 95% of it is tunnelling between modes, which this method overestimates across weakly bound chains or molecules.", "The heat capacity is 2.87 MJ/(m³ K). In displacements as large as classical thermal motion's, the cubic forces are 18% of the harmonic ones. The strongest bonds set that figure, which says little of a loosely held atom. Over all the modes, most of which carry little heat, the phonons' widths are on average 30.0% of their frequencies, and would be 4.6% without four-phonon scattering. Four-phonon collisions make 43% of the scattering of those that carry the heat.", "Half of the heat is carried by phonons below 38 cm⁻¹, and nine tenths below 193, in a spectrum that reaches 3238 and whose widest gap runs from 1741 to 2550. Half is carried by free paths of over 1.8 nm, in modes that hold 0.47% of the heat capacity. Half is carried by phonons that are faster than 2.6 km/s, and half by those that live longer than 0.71 ps. These medians follow whichever modes still carry the heat, so more scattering can raise them.", "By frequency, in steps of 100 cm⁻¹ from zero, the shares of the heat are 80, 11, 2, 1, 1 and 2%, with 4% above 600. By branch, counted from the lowest at each wavevector, the first 6 carry 30, 29, 14, 3, 2 and 2%, and the other 90 together 21%.", "These are the 8 modes with the largest shares of the heat on this mesh of 165 wavevectors, each with its number of equivalent wavevectors, its frequency, speed and lifetime, and their joint share: branch 1 at q = (1/11, 0, 0), ×2, 16 cm⁻¹, 3.2 km/s, 4.7 ps, 8.8%; branch 2 at q = (1/11, 0, 0), ×2, 20 cm⁻¹, 3.7 km/s, 2.4 ps, 6.0%; branch 2 at q = (0, 1/5, 0), ×2, 26 cm⁻¹, 3.6 km/s, 2.2 ps, 4.6%; branch 2 at q = (1/11, −1/5, 0), ×2, 29 cm⁻¹, 3.3 km/s, 2.3 ps, 4.6%; branch 3 at q = (0, 1/5, 0), ×2, 38 cm⁻¹, 4.7 km/s, 1.2 ps, 4.2%; branch 1 at q = (1/11, 1/5, −1/3), ×2, 26 cm⁻¹, 3.0 km/s, 1.6 ps, 2.7%; branch 3 at q = (1/11, 0, 0), ×2, 29 cm⁻¹, 3.2 km/s, 1.5 ps, 2.7%; branch 3 at q = (1/11, 1/5, 0), ×2, 44 cm⁻¹, 3.5 km/s, 1.2 ps, 2.2%. The modes nearest Γ also stand for the longer waves that the mesh misses, so their shares, and those of the lowest frequencies, depend on the mesh. The four-phonon rates are sampled at random, so the lifetime and share of a mode that is scattered mostly that way can be far off.", "It would be 12% higher without four-phonon scattering, the same with one isotope of each element, and the same by relaxation times. Tunnelling between modes gives 94% of it, or 2.3 W/(m K), which is left out of the shares of the heat above. In grains of 100 nm, whose walls scatter every phonon, it is 2.41 W/(m K), or 100% as much. That includes 2.3 W/(m K) of tunnelling, which was calculated again with the walls' scattering added to the modes' widths. Of the heat in those grains, tunnelling aside, half is carried below 38 cm⁻¹ and nine tenths below 196, and the lowest three branches carry 72%. Tunnelling isn't calculated again for the mean values without four-phonon scattering and with one isotope of each element, but is held at 2.3 W/(m K).", "By the fitted force constants, the lowest optical mode at Γ is 61 cm⁻¹, with 56% of its kinetic energy on O (30% on O1 and 14% on O2) and 39% on C (17% on C6); and the lowest mode of the waves that double the cell, at q = (0, 0, 1/2), is 20 cm⁻¹, with 49% of its kinetic energy on C (15% on C3 and 15% on C2) and 39% on O (20% on O1 and 16% on O2). Under 40 cm⁻¹ the fit can be off by tens of cm⁻¹, and can hide a weak instability. A mode can be low because its atoms are heavy, so these shares needn't show which atom is held most loosely.", "At 600 K its phonons are strongly damped. Heat then also shifts their frequencies, which is left out, and can change the value by a third or more. The widths and the four-phonon share may be too high, and the conductivity too low, since the crystal has stiff bonds, with phonons up to 3238 cm⁻¹, and where such bonds swing, as in a molecular ion, this method can overstate four-phonon scattering. Hydrogen's zero-point motion is large, and its effect on the force constants is left out. In our test, r²SCAN gave LiH 1.5 times its measured conductivity, and NaH 3 times a pressed pellet's.", "In its harmonic spectrum, by frozen waves, a mode at Γ or on the zone's boundary is too soft, beside the calculation's noise, to be sure of its frequency or that it's real.", "The remaining notes are on the crystal's structure and ground state.", "Its volume ends 8% smaller than in the measured structure from which it began. The calculation leaves out thermal and zero-point expansion."]}, "run_times": {"this_property": ["Drawing of randomly displaced supercells: 7 s on 4 vCPUs (AMD EPYC).", "r²SCAN+rVV10 single point, 146 runs: from 4 s (96 atoms, 2×2×2 k-mesh) to 29 s (160 atoms, 2 k-points) on 16 vCPUs, summing to 21 min.", "r²SCAN DFPT permittivity and Born charges with their ground state (32 atoms, 60 k-points, further k-points of its own for the field's response): 10 s on 16 vCPUs (AMD EPYC).", "phono3py and FourPhonon, phonon Boltzmann transport with three-phonon scattering and randomly sampled four-phonon processes, after a fit of force constants to given forces (32 atoms, 165 three-phonon q-points): 30 min on 32 vCPUs (AMD EPYC).", "Together these used 21 vCPU-hours."]}}